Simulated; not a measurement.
{"formula": "NaBr·2H2O", "space_group": "P2_1/c", "property": "point defect", "of": {"defect": "O vacancy", "site": ["O", "4e", 0.2073, 0.6851, 0.8303]}, "method": {"name": "DD-RSH-CAM supercell at one k-point, with the atoms held where r²SCAN+rVV10 left them after a search in PBEsol, and corrected for its size", "program": "VASP 6.6.1, with our DFT code for the band gap and the permittivities, and pydefect 0.10.1 for the correction", "known_error": "Seven anion vacancies' levels were 0.2 eV from measured ones on average."}, "notes": ["Only the nearest neighbours are listed, so longer bonds may be left out.", "The remaining notes are on the crystal's structure and ground state.", "The gap in r²SCAN+rVV10 is typically 20 to 30% too narrow, by our tests."], "caution": "Some of these results are doubtful; see the notes after them.", "values": {"host_band_gap_eV": 8.21, "stable_charges": [2, 0], "further_charges_may_be_stable": true, "transition_levels": [{"charges": "+2/0", "above_valence_band_eV": 2.66, "below_conduction_band_eV": 5.55}]}, "structure": {"cell": {"a": 6.553, "b": 10.271, "c": 6.637, "beta": 115.31}, "sites": [["Na", "4e", 0.0099, 0.1674, 0.4533], ["O", "4e", 0.2073, 0.6851, 0.8303], ["O", "4e", 0.2211, 0.0115, 0.7234], ["H", "4e", 0.2183, 0.5969, 0.7807], ["H", "4e", 0.2434, 0.0405, 0.8714], ["H", "4e", 0.3609, 0.7036, 0.9373], ["H", "4e", 0.3707, 0.5135, 0.2392], ["Br", "4e", 0.2948, 0.1195, 0.2182]], "relaxed_in": "r²SCAN+rVV10", "starting_structure": "a calculated one from the Materials Project"}, "ground_state": {"method": "r²SCAN+rVV10", "program": "our DFT code", "energy_above_hull_meV_per_atom": 0, "magnetic_order": "none"}, "notes_on_the_results": {"notes": ["Charges from +2 to 0 were calculated, in a supercell of 96 atoms whose images lie 10.3 Å apart. There, at one mean-value k-point, away from Γ, VASP relaxed nine defect structures with PBEsol, and then, with r²SCAN+rVV10, the best at each charge that the defect held. A relaxation stops, often at its first step in the second functional, once it is predicted to gain under 4 meV more in the first or 8 meV in the second, and that gain is counted. One that runs out of steps may have up to 50 meV left. The size correction (after Kumagai and Oba) uses a static permittivity of 4.0 to 5.4 by axis. Of two sites it is on the one that is lowest at a charge of +2, by 0.04 eV in PBEsol. Its other charges were started only there, and on another site its levels may differ.", "VASP then ran DD-RSH-CAM on three of the defect's structures and on the perfect cell, with the atoms held. Those are the states that were stable in r²SCAN or might become so, and the hybrid hasn't tested any other charge. The valence-band top is the perfect cell's highest level, moved by r²SCAN's step from its k-point to the true top, and the gap of 8.2 eV is DD-RSH-CAM's by our DFT code. DD-RSH-CAM's share of exact exchange falls from 100% at short range to 42% at long range, which is the inverse of the crystal's electronic permittivity, and is half way between at 0.4 Å.", "As the Fermi level rises through the gap, the defect's charge goes from +2 to 0. (+2/0) lies 2.66 eV above the valence-band top and 5.55 eV below the conduction-band bottom. It takes more than one electron at once (negative U), and there the charge +1 lies 1.49 eV higher. No negative state was found to be stable in the gap.", "Counting from the valence-band top, the study from r²SCAN+rVV10's energies, in HSE06's gap of 5.7 eV, has (+2/0) at 1.03 eV. That puts (+2/0) 4.71 eV below HSE06's conduction-band bottom.", "At a charge of +2, one Br atom nearby moves 2.3 Å towards the site, and then has 1 H at 1.52 Å. At a charge of 0, its 2 nearest H (at first 0.97 Å away) move about 0.55 Å inwards.", "At a charge of +2, DD-RSH-CAM leaves a force of 1.6 eV/Å, net of any in the perfect cell, on an atom, so that state might gain up to some tenths of an eV by relaxing.", "No run was made at a negative charge, since the search stops where PBEsol shows no level of the defect's own for more electrons, so such a state isn't ruled out.", "In the study in r²SCAN, the last hole at a charge of +2 is bound hardly more deeply, if at all, than one that traps itself in the perfect crystal, which gains 1.37 eV with its self-interaction avoided. So it may belong or pass to the host, and that charge may not be stable. In our tests on nine oxides of Zn, Cd or main-group metals, DD-RSH-CAM's gap was always wider than the measured one, by 0.7 eV on average. So this gap may be too wide, and levels may lie nearer one edge or both than is given."]}, "run_times": {"this_property": ["Our DFT code, r²SCAN DFPT permittivity and Born charges with their ground state (32 atoms, 24 k-points, further k-points of its own for the field's response): 20 s on 16 vCPUs (AMD EPYC).", "Our DFT code, RPA@r²SCAN dielectric matrix at one q-point with its ground state (32 atoms, 3 k-points, 1,685 empty bands, 150 eV screening cutoff): 87 s on 16 vCPUs (Intel Xeon).", "Our DFT code, DD-RSH-CAM single point (32 atoms, 20 k-points): 2.0 min on 16 vCPUs (Intel Xeon).", "Our DFT code, DD-RSH-CAM's screened stand-in single point with band energies (32 atoms, 20 k-points, bands at 2 k-points): 3.3 min on 16 vCPUs (Intel Xeon).", "Our DFT code, r²SCAN single point (32 atoms, 24 k-points): 12 s on 4 vCPUs (AMD EPYC).", "Our DFT code, r²SCAN single point (32 atoms, 96 k-points): 10 s on 16 vCPUs (AMD EPYC).", "Our DFT code, r²SCAN single point with band energies, 3 runs (32 atoms, 24 k-points): from 6 s (bands at 20 k-points) to 9 s (bands at 86 k-points) on 16 vCPUs (AMD EPYC), summing to 23 s.", "Our DFT code, HSE06 single point with band energies (32 atoms, 20 k-points, bands at 2 k-points): 92 s on 16 vCPUs (Intel Xeon).", "Our DFT code, r²SCAN single point with band energies (32 atoms, 48 k-points, bands at 4 k-points): 5 s on 16 vCPUs (AMD EPYC).", "Our DFT code, r²SCAN DFPT Γ-point phonons, permittivity and Born charges with their ground state (32 atoms, 24 k-points, further k-points of its own for the field's response): 45 s on 16 vCPUs (Intel Xeon).", "pydefect, finite-size charge corrections, 9 runs: 2 to 3 s each on 4 vCPUs, summing to 19 s.", "Its runs, timed or not, include those on the perfect crystal, and the semilocal search for the defect's structures."]}}